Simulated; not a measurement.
{"formula": "EuMn2As2", "space_group": "P-3m1", "property": "orbital make-up of the electronic states", "method": {"name": "r²SCAN, with Löwdin's projections of the states", "program": "our DFT code", "known_error": "In our tests on 61 crystals, our DFT code and VASP agreed within 0.05 eV on a centre and 1 point on a share nine times in ten, but another choice of orbitals often changes a share by 10 to 60% of itself, and typically moves a centre by 0.1 eV, or by 0.3 for an early metal's d and 0.7 for a metal's p."}, "notes": ["Our DFT code projects the states on free atoms' orbitals, made orthogonal by Löwdin's method, and our own script averages over energy, so counts and shares are approximate.", "A shell's centre is the mean energy of the middle 80% of its filled states, over all its element's atoms, and its marks are the means around their 10% and 90% points. Its count includes its share of the bonds, so a formally empty shell has one too.", "Energies are from the Fermi level, and states are counted down to −12 eV, or −17 for Eu 5d, As 4s and As 4p. A shell may have gaps between its marks, so its centre is a mean and needn't be a level. Weight in a distant band can pull a mark far out, and the centre too.", "Densities of states are of both spins, and are converged to about 5%, except beside narrow peaks and in dips. Those at the Fermi level are averaged over about 0.1 eV, so beside a steep edge they take in its tail.", "The rest of the states lies in shells that aren't named, such as most elements' outer s, or in no orbital, as between the atoms. Most metals' empty p shells aren't projected on, so their neighbours' counts and shares take in part of that weight.", "The d shell of Eu is wide enough to take in part of the neighbours' states, so its weight in the filled states and at the Fermi level can be too high.", "These states are calculated without spin–orbit coupling, which would split Eu 4f.", "The remaining notes are on the crystal's structure and ground state.", "r²SCAN can make the volume of a compound of divalent Eu 5% too small.", "r²SCAN can give a metal moments that are too large, or that the real one lacks, and can choose the wrong order.", "r²SCAN's large moments on Mn made several metals' volumes over 5% too large in our tests."], "caution": "The crystal's structure or ground state is in some doubt; see the notes after the results.", "values": {"filled_shells": {"Eu 5d": {"electrons_per_atom": 1.6, "centre_eV": null, "lower_mark_eV": null, "upper_mark_eV": -1.3}, "Eu 4f": {"electrons_per_atom": 6.9, "centre_eV": -0.33, "lower_mark_eV": -0.4, "upper_mark_eV": -0.2}, "Mn 3d": {"electrons_per_atom": 5.5, "centre_eV": -3.78, "lower_mark_eV": -4.9, "upper_mark_eV": -1.9}, "As 4s": {"electrons_per_atom": 1.6, "centre_eV": -11.46, "lower_mark_eV": -11.9, "upper_mark_eV": -9.3}, "As 4p": {"electrons_per_atom": 4.2, "centre_eV": -3.36, "lower_mark_eV": -5.1, "upper_mark_eV": -1.6}}, "states_at_the_fermi_level_per_eV_per_atom": 0.16, "mean_states_per_eV_per_atom_in_ranges_from_the_fermi_level": {"−1.5 to 0 eV": 1.08, "−0.3 to 0 eV": 1.44, "0 to 0.3 eV": 0.24, "0 to 1.5 eV": 0.82}, "shares_at_the_fermi_level_percent": {"Eu 4f": 43, "Mn 3d": 26, "Eu 5d": 18, "As 4p": 8, "the rest": 5}, "states_at_the_fermi_level_per_eV_per_atom_of_its_element": {"Eu 5d": 0.14, "Eu 4f": 0.34, "Mn 3d": 0.1, "As 4s": 0.001, "As 4p": 0.033}}, "structure": {"cell": {"a": 4.256, "c": 7.079}, "sites": [["Eu", "1a", 0, 0, 0], ["Mn", "2d", "1/3", "2/3", 0.3804], ["As", "2d", "1/3", "2/3", 0.7361]], "relaxed_in": "r²SCAN", "starting_structure": "a calculated one from the Materials Project"}, "ground_state": {"method": "r²SCAN", "program": "our DFT code", "energy_above_hull_meV_per_atom": 0, "magnetic_order": "ferrimagnetic", "kind_of_order_is_decided_in_this_method": false}, "notes_on_the_results": {"notes": ["Part of Eu 5d lies far down, among the s bands, which pull its lower mark down to −11.5 eV, and can pull its centre too, which comes out at −4.16 eV, so neither is given as a value.", "Within 1.5 eV of the Fermi level the density of states, per eV and atom and averaged over about 0.1 eV, is highest (5.95) at −0.35 eV. It stays above half of that from −0.42 to −0.23 eV. Within 1.5 eV of the Fermi level it is lowest (0.079) at −0.65 eV.", "The remaining notes are on the crystal's structure and ground state.", "The magnetic order is undecided, since the lowest states are too close to rank with confidence.", "In its magnetic order, a distortion shifts atoms by up to 0.02 Å, which is averaged out in the structure that is given.", "r²SCAN puts europium's filled 4f states too high, which often closes a gap, and then makes its magnetic order unreliable. In that functional the crystal's electrons nearly fill whole bands, so the real one may well be a semiconductor."]}, "run_times": {"this_property": ["Our DFT code, r²SCAN single point with density of states (5 atoms, 500 k-points, 3,240-point k-mesh for the density of states, spin-polarised): 42 s on 16 vCPUs (AMD EPYC)."]}}